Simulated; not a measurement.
{"formula": "MgWO4", "space_group": "P2/c", "property": "how the gap and the moments change with volume and pressure", "method": {"name": "a calculation under pressure, starting from the crystal as relaxed in optB86b-vdW", "program": "VASP 6.6.1", "run_in": "optB86b-vdW", "as_run": ["VASP calculated the response to pressure, in optB86b-vdW."], "in_general": "The crystal is held at 2% less and more volume, or 1% if its gap is narrow, with its shape and atoms relaxed, in the ground state's own method and magnetic order. The gap is that method's own, and not a hybrid's. No slope counts where the two sides differ widely, as when another band edge or spin state takes over. Our DFT code or VASP gives each cell's forces, stress, moments and levels. Our DFT code relaxes the atoms, and our own scripts do so for VASP, whose stress they correct for its cutoff. They also choose the cells and take differences."}, "structure": {"cell": {"a": 4.7, "b": 5.707, "c": 4.945, "beta": 90.52}, "sites": [["Mg", "2e", 0, 0.1713, 0.25], ["W", "2f", 0.5, 0.6815, 0.25], ["O", "4g", 0.2425, 0.1224, 0.5995], ["O", "4g", 0.2833, 0.393, 0.0642]], "relaxed_in": "optB86b-vdW", "starting_structure": "a measured one from the Crystallography Open Database"}, "values": {"gap's_slope_with_the_logarithm_of_the_volume_in_eV": -0.9, "gap's_slope_with_pressure_in_meV_per_GPa": 6.3, "least_direct_gap's_slope_with_the_logarithm_of_the_volume_in_eV": -1.12, "growth_of_the_moments_for_1%_more_volume_in_%": null, "bulk_modulus_under_hydrostatic_pressure_in_GPa": 142}, "notes_on_the_results": {"notes": ["VASP calculated the response to pressure, in optB86b-vdW.", "Under pressure: with 2% less and more volume (steps of 0.02 in ln V), and the shape and atoms relaxed, the pressure changes by +2.97 and −2.69 GPa, which is a bulk modulus of 142 GPa. Each 1% of volume changes a by 0.37%, b by 0.37% and c by 0.26%.", "The optB86b-vdW gap changes by +17 meV when squeezed and by −18 meV when stretched, so dE/d ln V is −0.90 eV and dE/dP is 6.3 meV per GPa.", "The least direct gap changes by +22 meV when squeezed and by −23 meV when stretched, so its dE/d ln V is −1.12 eV and its dE/dP is 7.9 meV per GPa."]}, "run_times": {"this_calculation": ["The learned potential PET-OMat, finite-difference Hessian to precondition DFT's relaxation, 7 runs (12 atoms): 8 to 10 s each on 4 vCPUs (AMD EPYC), summing to 65 s.", "VASP, optB86b-vdW relaxation in a fixed cell, 7 runs (12 atoms, 300 k-points): from 3.6 min (2 steps) to 9.3 min (4 steps) on 16 vCPUs, summing to 39 min.", "VASP, optB86b-vdW single point with band energies, 3 runs (12 atoms, 72 k-points): from 1.9 min to 2.4 min (both of those: bands at 97 k-points) on 16 vCPUs (AMD EPYC), summing to 6.7 min.", "Together these used 12 vCPU-hours."]}}